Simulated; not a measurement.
{"formula": "CsK3I4", "space_group": "P2/c", "property": "Bader charges", "method": {"name": "r²SCAN+rVV10, with Bader's analysis of the density", "program": "our DFT code", "known_error": "In our tests on over 100 crystals, our DFT code's and VASP's mean charges of an element differed by 0.01 e in the median, and by about 0.3 e at most, in perchlorates, where our DFT code's match a calculation with all the electrons."}, "notes": ["A Bader charge is not an oxidation state: in a salt it's usually smaller, and in an alloy it also counts how the atoms share the space.", "Our own script averages the atoms' charges, and gives any maximum of the density on a bond between two like atoms of a non-metal or metalloid to those atoms.", "The values leave out spin–orbit coupling.", "The remaining notes are on the crystal's structure and ground state.", "The gap of a halide in r²SCAN+rVV10 is typically 25 to 35% too narrow, by our tests.", "With spin–orbit coupling a gap in r²SCAN+rVV10 is usually too narrow, so it needn't be nearer the real one than the gap without."], "structure": {"cell": {"a": 8.817, "b": 10.18, "c": 8.781, "beta": 109.52}, "sites": [["Cs", "2e", 0, 0.1241, 0.25], ["K", "2e", 0, 0.6214, 0.25], ["K", "2f", 0.5, 0.3788, 0.25], ["K", "2f", 0.5, 0.873, 0.25], ["I", "4g", 0.2555, 0.3838, 0.5104], ["I", "4g", 0.2705, 0.1368, 0.9991]], "relaxed_in": "r²SCAN+rVV10", "starting_structure": "a calculated one from the Alexandria database"}, "values": {"mean_charges_e": {"Cs": 0.8, "K": 0.83, "I": -0.83}, "mean_basin_volumes_Å3": {"Cs": 40.5, "K": 23.6, "I": 63.9}}, "ground_state": {"method": "r²SCAN+rVV10", "program": "our DFT code", "energy_above_hull_meV_per_atom": 21, "magnetic_order": "none"}, "run_times": {"this_property": ["Our DFT code, r²SCAN+rVV10 single point with Bader charges (16 atoms, 60 k-points): 30 s on 16 vCPUs (Intel Xeon)."]}}